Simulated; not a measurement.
{"formula": "TbPO4", "space_group": "I4_1/amd", "property": "the optical frequencies, with the atoms that move in each", "method": {"name": "lattice dynamics at Γ, starting from the crystal as relaxed in rev-vdW-DF2", "program": "VASP 6.6.1", "run_in": "rev-vdW-DF2", "as_run": ["VASP calculated the vibrations at Γ from displacements in rev-vdW-DF2, for the relaxed crystal."], "in_general": "The harmonic frequencies at the zone centre of the primitive cell are calculated in the ground state's own method and magnetic order, for a metal or an insulator. They leave out the longitudinal shift, anharmonicity and the rest of the zone, so they can't show that a crystal is stable. Against 15 or more crystals' measurements, r²SCAN's and HSE06's highest frequency was typically 2 or 3% off, more if soft. Our DFT code gives the force constants, or VASP the forces on displaced atoms, from which our own scripts take them. The scripts impose the crystal's symmetry and the acoustic sum rule, and find the modes.", "caveats": ["Our PAW files hold the 4f electrons of Tb in the core, as those of a trivalent ion, so its 4f moments and levels are left out unless a method treats that shell by name."]}, "notes": ["VASP calculated the vibrations at Γ from displacements in rev-vdW-DF2, for the relaxed crystal."], "structure": {"origin_choice": 2, "cell": {"a": 6.934, "c": 6.07}, "sites": [["Tb", "4a", 0, 0.75, 0.125], ["P", "4b", 0, 0.25, 0.375], ["O", "16h", 0, 0.075, 0.2155]], "relaxed_in": "rev-vdW-DF2", "starting_structure": "a measured one from the Crystallography Open Database"}, "values": {"lowest_optical_vibration_at_Γ_in_cm⁻¹": 104, "highest_vibration_at_Γ_without_the_longitudinal_shift_in_cm⁻¹": 1021}, "notes_on_the_results": {"notes": ["Optical vibrations at Γ in cm⁻¹, each with the element that has the largest share of its kinetic energy: 104 (100% O), 128 (×2, 67% Tb), 141 (93% Tb), 179 (×2, 67% O), 196 (×2, 50% O), 218 (100% O), 265 (54% O), 293 (×2, 73% O), 295 (66% O), 310 (100% O), 325 (×2, 95% O), 393 (100% O), 467 (100% O), 493 (×2, 71% O), 535 (100% O), 547 (×2, 78% O), 605 (65% O), 626 (70% O), 947 (100% O), 955 (×2, 59% O), 959 (100% O), 981 (×2, 59% O), 1021 (55% O), 1021 (60% O). In a polar crystal these are the transverse frequencies.", "Each element's frequency in cm⁻¹, if one of its atoms moved in every primitive cell, all in step, with the other atoms held, as a root mean square over sites and directions: Tb 155, P 708 and O 573. The root mean square of all the frequencies at Γ, with the three acoustic ones as zero, is 554 cm⁻¹."]}, "run_times": {"this_calculation": ["VASP, rev-vdW-DF2 forces in one displaced cell for Γ phonons, 8 runs (12 atoms, 4×4×4 k-mesh): 64 s to 2.4 min each on 16 vCPUs, summing to 14 min."]}}